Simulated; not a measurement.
{"formula": "Cu2In2TeS3", "space_group": "C2", "property": "Seebeck coefficient against doping and temperature", "of": {"carriers": "electrons"}, "method": {"name": "Boltzmann equation at a constant relaxation time, on r²SCAN's bands with spin–orbit coupling", "program": "The DFT code and BoltzTraP2 26.3.1", "known_error": "In our tests on 18 doped crystals with gaps under 1 eV in r²SCAN, it missed 76 measured coefficients by 24 μV/K in the median, and nine in ten by under 100."}, "notes": ["BoltzTraP2 interpolated the bands from 412 k-points that symmetry leaves distinct, and misses further points near the edges by about 1 meV.", "The undoped values hang on the gap, and the coefficient above all on the assumption that electrons and holes have the same relaxation time. At 300 K they hold only for a perfect crystal, since a real one's defects can outnumber so few carriers.", "Each mass is that of one parabolic band with as many electrons and the same conductivity or Seebeck coefficient. Those are of the electrons alone, and count the undoped crystal's own among them.", "The values without an axis are for grains of all orientations side by side. In so low a symmetry the axes are the conductivity's principal ones, which are found anew at each doping and temperature.", "While one sign of carrier conducts, the coefficient depends on how the relaxation time changes with energy, and not on its length. The second set of values has scattering in proportion to the density of states, which in doped crystals missed measurements by more, nearly always falling short, and sometimes had the wrong sign.", "Doping only moves the Fermi level in the static crystal's bands, which is crude at 10²¹ per cm³. Phonon drag and polarons are left out, and whether the crystal can be so doped or so heated isn't calculated.", "The remaining notes are on the crystal's structure and ground state.", "r²SCAN puts Cu's and Ag's filled d levels too high, so such a compound's gap is typically 0.6 to 1.1 eV too narrow, and can close."], "caution": "Some of these results are doubtful; see the notes after them.", "values": {"net_doping_per_cm3": [1e+18, 1e+19, 1e+20, 1e+21], "seebeck_coefficient_microvolt_per_K": {"300 K": [-184, -64, -24, null], "600 K": [-223, -124, -49, null], "900 K": [-141, -152, -76, null]}, "seebeck_coefficient_with_scattering_by_density_of_states_microvolt_per_K": {"300 K": [-127, -19, 2, null], "600 K": [-182, -54, 2, null], "900 K": [-136, -83, 0, null]}, "seebeck_coefficient_by_axis_microvolt_per_K": {"best conducting": {"300 K": [-182, -64, -24, null], "600 K": [-224, -123, -49, null], "900 K": [-143, -153, -77, null]}, "second": {"300 K": [-184, -64, -24, null], "600 K": [-222, -124, -49, null], "900 K": [-141, -153, -77, null]}, "third": {"300 K": [-186, -65, -24, null], "600 K": [-224, -124, -48, null], "900 K": [-139, -151, -73, null]}}, "conductivity_over_relaxation_time_1e18_per_ohm_m_s": {"300 K": [0.28, 2.1, 11, null], "600 K": [0.33, 1.9, 10, null], "900 K": [1.0, 1.9, 10, null]}, "conductivity_over_relaxation_time_by_axis_1e18_per_ohm_m_s": {"best conducting": {"300 K": [0.3, 2.2, 11, null], "600 K": [0.35, 2.0, 11, null], "900 K": [1.1, 2.0, 11, null]}, "second": {"300 K": [0.27, 2.0, 10, null], "600 K": [0.32, 1.9, 10, null], "900 K": [1.0, 1.9, 9.8, null]}, "third": {"300 K": [0.27, 2.0, 10, null], "600 K": [0.31, 1.8, 9.9, null], "900 K": [0.98, 1.8, 9.5, null]}}, "undoped_seebeck_coefficient_microvolt_per_K": {"300 K": -434, "600 K": -200, "900 K": -132}, "undoped_seebeck_coefficient_with_scattering_by_density_of_states_microvolt_per_K": {"300 K": -513, "600 K": -228, "900 K": -142}, "undoped_seebeck_coefficient_by_axis_microvolt_per_K": {"best conducting": {"300 K": -442, "600 K": -203, "900 K": -134}, "second": {"300 K": -412, "600 K": -196, "900 K": -132}, "third": {"300 K": -447, "600 K": -200, "900 K": -129}}, "undoped_conductivity_over_relaxation_time_1e18_per_ohm_m_s": {"300 K": 0.003, "600 K": 0.2, "900 K": 0.95}, "undoped_conductivity_over_relaxation_time_by_axis_1e18_per_ohm_m_s": {"best conducting": {"300 K": 0.0033, "600 K": 0.21, "900 K": 1.0}, "second": {"300 K": 0.003, "600 K": 0.2, "900 K": 0.93}, "third": {"300 K": 0.0028, "600 K": 0.19, "900 K": 0.91}}, "undoped_carriers_of_each_sign_per_cm3": {"300 K": 9400000000000000.0, "600 K": 7.7e+17, "900 K": 4.7e+18}, "fermi_level_above_the_conduction_band_bottom_eV": {"300 K": [0.02, 0.16, 0.48, null], "600 K": [-0.01, 0.14, 0.47, null], "900 K": [0.03, 0.11, 0.44, null]}, "conductivity_mass_in_electron_masses": {"300 K": [0.1, 0.14, 0.26, null], "600 K": [0.12, 0.15, 0.27, null], "900 K": [0.16, 0.17, 0.28, null]}, "seebeck_mass_in_electron_masses": {"300 K": [0.083, 0.1, 0.17, null], "600 K": [0.095, 0.11, 0.18, null], "900 K": [0.11, 0.12, 0.19, null]}, "highest_power_factor_over_relaxation_time_1e10_W_per_m_K2_s": {"300 K": 1.0, "600 K": 2.9, "900 K": 5.8}, "doping_at_that_power_factor_per_cm3": {"300 K": 2e+18, "600 K": 1e+19, "900 K": 1e+20}, "seebeck_coefficient_at_that_power_factor_microvolt_per_K": {"300 K": -135, "600 K": -120, "900 K": -71}, "with_a_coefficient_of_at_least_100_microvolt_per_K": {"highest_power_factor_over_relaxation_time_1e10_W_per_m_K2_s": {"900 K": 5.6}, "doping_at_that_power_factor_per_cm3": {"900 K": 4e+19}, "seebeck_coefficient_at_that_power_factor_microvolt_per_K": {"900 K": -101}}, "gap_of_these_bands_eV": 0.32}, "structure": {"cell": {"a": 12.778, "b": 5.715, "c": 5.678, "beta": 116.22}, "sites": [["Cu", "4c", 0.1382, 0, 0.415], ["In", "4c", 0.1297, 0.4597, 0.8648], ["Te", "2a", 0, 0.7695, 0], ["S", "2b", 0, 0.1974, 0.5], ["S", "4c", 0.2498, 0.7282, 0.7255]], "relaxed_in": "r²SCAN", "starting_structure": "a calculated one from the Open Quantum Materials Database"}, "ground_state": {"method": "r²SCAN", "program": "dft", "energy_above_hull_meV_per_atom": 29, "magnetic_order": "none"}, "notes_on_the_results": {"notes": ["The undoped crystal's own electrons and holes change the coefficient by 10 μV/K or more up to 10¹⁸ per cm³ at 600 K and up to 10¹⁹ at 900 K, and the second set's often at heavier doping and lower temperature too. Those values hang on the gap, and on giving electrons and holes the same relaxation time. r²SCAN usually makes a gap too narrow. HSE06 gives these bands a gap of 1.01 eV.", "The bands have a gap of 0.32 eV, against a gap of 0.34 eV without spin–orbit coupling.", "Within 0.3 eV of their bottom, the conduction bands have minima at Γ (one valley).", "A null Seebeck coefficient at one doping is where the Fermi level would lie over 0.5 eV beyond the gap, which wasn't calculated.", "The highest power factor is sought among the dopings of 10¹⁷ to 10²¹ per cm³ that give the coefficient the carriers' own sign, and leave the Fermi level within 0.5 eV of the gap. At 900 K it is still rising at one of those limits. At 900 K its coefficient is under 100 μV/K in size, so the carriers' own conduction of heat would leave a poor thermoelectric."]}, "run_times": {"this_property": ["r²SCAN+SOC single point with band energies, 4 runs (8 atoms, 96 k-points): from 22 s (bands at 40 k-points) to 71 s (bands at 184 k-points) on 16 vCPUs (AMD EPYC), summing to 2.9 min.", "BoltzTraP2, band interpolation and Boltzmann transport (8 atoms, 12 bands, 412 irreducible k-points): 20 s on 4 vCPUs (Intel Xeon).", "BoltzTraP2, band interpolation and search for valleys (8 atoms, 12 bands, 412 irreducible k-points): 18 s on 4 vCPUs (Intel Xeon).", "Together these used 49 vCPU-minutes."]}}